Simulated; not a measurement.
{"formula": "K5TaO4Cl2", "space_group": "Amm2", "property": "band gap", "method": {"name": "HSE06, without phonons or spin–orbit coupling, but for the values that name the coupling", "program": "dft"}, "notes": ["The change that spin–orbit coupling makes to the gap is from HSE06 made self-consistent with it.", "Coordinates of k are in the reciprocal axes of the conventional cell."], "structure": {"cell": {"a": 8.32, "b": 10.207, "c": 6.541}, "sites": [["K", "2a", 0, 0, 0], ["K", "8f", 0.2916, 0.1799, 0.3861], ["Ta", "2b", 0.5, 0, 0.8998], ["O", "4c", 0.3213, 0, 0.0703], ["O", "4e", 0.5, 0.1479, 0.7315], ["Cl", "4d", 0, 0.1947, 0.6544]], "relaxed_in": "r²SCAN", "starting_structure": "a calculated one from the Alexandria database"}, "values": {"band_gap_eV": 5.27, "gap_type": "indirect", "valence_top_at": "zone-boundary point k = (0, 1, 0)", "conduction_bottom_at": "Γ", "least_direct_gap_eV": 5.31, "least_direct_gap_at": "Γ", "band_gap_with_spin_orbit_eV": 5.27, "least_direct_gap_with_spin_orbit_eV": 5.31}, "ground_state": {"method": "r²SCAN", "program": "dft", "energy_above_hull_meV_per_atom": 53, "band_gap_eV": 4.5, "band_gap_with_spin_orbit_eV": 4.5, "magnetic_order": "none"}, "notes_on_the_results": {"on_the_method": {"known_error": "In our tests on 35 oxides of early transition metals to which it gave over 4 eV, HSE06's gap was always wider than the measured one, mostly an edge of absorption, by 1.0 eV on average."}}, "run_times": {"this_property": ["HSE06 single point with band energies, 2 runs (12 atoms): 8 s (18 k-points, bands at 1 k-point) and 45 s (3×3×3 k-mesh, bands at 6 k-points) on 16 vCPUs (Intel Xeon).", "HSE06+SOC single point with band energies (12 atoms, 18 k-points, bands at 1 k-point): 56 s on 16 vCPUs (Intel Xeon).", "Together these used 29 vCPU-minutes."]}}